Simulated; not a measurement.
{"formula": "SrCa3N2Br2", "space_group": "Pm", "property": "relaxed structure and formation energy", "method": {"name": "r²SCAN", "program": "dft", "known_error": "On compounds other than oxides and halides in our tests, it missed measured formation enthalpies by 0.06 eV per atom and volumes by 1.6% on average. Its competing phases and elements may have used any of our builds. Put on one zero, their energies agreed within 0.13 meV per atom in nine of ten, but about one magnetic run in fifty ended in another state."}, "notes": ["A learned potential took the relaxation's first steps, and DFT finished it. No distortion of lower symmetry was looked for, except any that an order of spins or orbitals brings, so the crystal may be unstable against one.", "The hull is built from a list of measured and predicted phases of these elements, in the same method. Most of those were relaxed by a learned potential and then loosely by DFT, which in a few left the potential's cell as it was.", "A label such as Ca1 counts that element's sites, in the structure's order.", "Our list of phases has no other structure of this formula, so none was compared.", "The relaxed crystal is itself among the listed phases, one from the Materials Project.", "The gap in r²SCAN is typically 20 to 30% too narrow, by our tests."], "structure": {"cell": {"a": 6.513, "b": 3.759, "c": 7.338, "beta": 107.29}, "sites": [["Sr", "1a", 0, 0, 0], ["Ca", "1a", 0.4543, 0, 0.3661], ["Ca", "1b", 0.5046, 0.5, 0.0223], ["Ca", "1b", 0.9551, 0.5, 0.3656], ["N", "1a", 0.725, 0, 0.1929], ["N", "1b", 0.2367, 0.5, 0.1951], ["Br", "1a", 0.2345, 0, 0.6838], ["Br", "1b", 0.7195, 0.5, 0.6756]], "relaxed_in": "r²SCAN", "before_relaxation": {"source": "a calculated one from the Materials Project", "space_group": "Pm", "cell": {"a": 6.546, "b": 3.778, "c": 7.405, "beta": 107.15}, "sites": [["Sr", "1a", 0, 0, 0], ["Ca", "1a", 0.4538, 0, 0.365], ["Ca", "1b", 0.5039, 0.5, 0.0215], ["Ca", "1b", 0.953, 0.5, 0.364], ["N", "1a", 0.7238, 0, 0.1916], ["N", "1b", 0.2363, 0.5, 0.1944], ["Br", "1a", 0.2319, 0, 0.6824], ["Br", "1b", 0.7185, 0.5, 0.6763]]}}, "values": {"formation_energy_eV_per_atom": -1.597, "energy_above_hull_meV_per_atom": 13, "cohesive_energy_eV_per_atom": 4.13, "band_gap_eV": 2.58, "gap_is_direct": true, "least_direct_gap_eV": 2.58, "density_g_per_cm3": 3.83, "volume_Å3_per_atom": 21.44, "magnetic_order": "none", "dimensions_of_bonding": 3, "is_polar": true, "nearest_neighbours_Å": {"Ca–N": 2.44, "Sr–N": 2.58, "Ca–Br": 3.06}, "neighbours": {"Sr": "3 N (2 at 2.58 and 1 at 2.59 Å) and 3 Br (1 at 3.13 and 2 at 3.15 Å) [SrN₃Br₃ octahedron, angles 73 to 96°]", "Ca1": "3 N at 2.46 Å and 3 Br (2 at 3.06 and 1 at 3.08 Å) [CaN₃Br₃ octahedron, angles 74 to 100°]", "Ca2": "3 N (1 at 2.44 and 2 at 2.47 Å), 3 Br (2 at 3.19 and 1 at 3.25 Å) and 3 Ca (2 at 3.24 and 1 at 3.25 Å) [CaN₃Br₃ octahedron, angles 70 to 99°]", "Ca3": "3 N (2 at 2.50 and 1 at 2.51 Å) and 3 Br (1 at 3.10 and 2 at 3.13 Å) [CaN₃Br₃ octahedron, angles 74 to 99°]", "N1": "5 Ca (1 at 2.46, 2 at 2.47 and 2 at 2.50 Å) and 1 Sr at 2.59 Å", "N2": "4 Ca (1 at 2.44, 2 at 2.46 and 1 at 2.51 Å) and 2 Sr at 2.58 Å", "Br1": "5 Ca (1 at 3.08, 2 at 3.13 and 2 at 3.19 Å) and 1 Sr at 3.13 Å", "Br2": "4 Ca (2 at 3.06, 1 at 3.10 and 1 at 3.25 Å) and 2 Sr at 3.15 Å"}, "shortest_distances_of_other_pairs_Å": {"Sr–Ca": 3.35, "Sr–Sr": 3.76}, "lowest_mixture_of_other_formulas": [{"formula": "Ca2NBr", "space_group": "R-3m", "share_of_atoms": 0.75, "formation_energy_eV_per_atom": -1.641, "structure_is_from": "the Materials Project"}, {"formula": "Sr2NBr", "space_group": "R-3m", "share_of_atoms": 0.25, "formation_energy_eV_per_atom": -1.519, "structure_is_from": "the Materials Project"}], "energy_above_that_mixture_meV_per_atom": 13}, "notes_on_the_results": {"notes": ["Through its 3 N and 3 Br, Sr shares edges with 2 Sr and 10 Ca, and corners with 6 Ca. Through its 3 N and 3 Br, Ca1 shares edges with 2 Sr and 10 Ca, and corners with 6 Sr. Through their 3 N and 3 Br, Ca2 and Ca3 each share edges with 4 Sr and 8 Ca, and corners with 6 Ca (Ca–N/Br–Ca 176 to 179°).", "The formation energy is relative to fcc Sr (ferromagnetic in r²SCAN, unlike the real metal; the moments lower that metal by about 8 meV per Sr atom), fcc Ca, N₂ molecules and solid Br₂.", "No moments survive from a start with parallel spins.", "The band gap is direct, at the zone-boundary point k = (0.5, 0.5, −0.5). Here k is in the reciprocal axes of the conventional cell."]}, "run_times": {"relaxation_and_ground_state": ["r²SCAN single point, 2 runs (8 atoms): 12 s (54 k-points, spin-polarised) and 18 s (210 k-points) on 4 vCPUs (Intel Xeon).", "r²SCAN relaxation (8 atoms, 54 k-points, 4 steps): 11 s on 4 vCPUs (Intel Xeon).", "r²SCAN single point with band energies, 2 runs (8 atoms, 48 k-points): 9 s (bands at 10 k-points) and 24 s (bands at 115 k-points) on 4 vCPUs (Intel Xeon).", "Together these used 4.9 vCPU-minutes."]}}